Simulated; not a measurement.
{"formula": "AgCuVO4", "space_group": "Pnma", "property": "refractive index and optical absorption", "method": {"name": "r²SCAN by independent particles, moved to HSE06's gap, without excitons, local fields, phonons or spin–orbit coupling", "program": "dft", "known_error": "We have no test on magnets, and in our tests on 54 other crystals with direct gaps over 1.2 eV, it missed the refractive index measured below the gap by 3% on average."}, "notes": ["The onsets share the error of HSE06's gap. In our tests on nine magnetic oxides of copper, HSE06's gap was always wider than the measured one, by 1.4 eV on average.", "The remaining notes are on the crystal's structure and ground state.", "r²SCAN binds monovalent Cu in oxides too weakly against divalent Cu and the metal, by about 0.1 eV for each Cu atom in our test against measurement. So it makes Cu₂O unstable against CuO and Cu, though the real one is stable.", "r²SCAN can choose the wrong magnetic order, or give one to a crystal that really has none."], "caution": "Some of these results are doubtful; see the notes after them.", "values": {"refractive_index_at_long_wavelengths": 2.27, "electronic_permittivity": 5.14, "refractive_index_at_589_nm": 2.38, "refractive_index_at_589_nm_by_polarisation": {"along a": 2.27, "along b": 2.48, "along c": 2.39}, "birefringence_at_long_wavelengths": 0.138, "birefringence_at_589_nm": 0.207, "abbe_number": 12, "onset_of_direct_absorption_at_1_per_μm_eV": 3.01, "onset_above_band_gap_eV": 0.04, "onset_of_direct_absorption_at_10_per_μm_eV": 3.09, "direct_absorption_at_589_nm_per_μm": 0, "efficiency_of_an_ideal_solar_cell_0.5_μm_thick_by_direct_absorption_percent": 4.4}, "structure": {"cell": {"a": 9.169, "b": 6.763, "c": 5.381}, "sites": [["Ag", "4c", 0.1385, 0.25, 0.4799], ["Cu", "4a", 0, 0, 0], ["V", "4c", 0.31, 0.25, 0.9369], ["O", "4c", 0.1132, 0.25, 0.9222], ["O", "4c", 0.3716, 0.25, 0.2305], ["O", "8d", 0.1247, 0.5483, 0.2792]], "relaxed_in": "r²SCAN", "starting_structure": "a calculated one from the Materials Project"}, "ground_state": {"method": "r²SCAN", "program": "dft", "energy_above_hull_meV_per_atom": 11, "magnetic_order": "antiferromagnetic"}, "notes_on_the_results": {"notes": ["Every transition is moved up by 1.89 eV, which makes the least direct gap 3.01 eV, as in HSE06. The band gap in HSE06 is 2.98 eV, and without phonons nothing is absorbed between the two.", "The transition across r²SCAN's least direct gap is forbidden or nearly so: its Kane energy 2|p|²/m is under 0.01 eV. No transition at that point up to 3.0 eV higher has a mean Kane energy of 1 eV. But absorption is strong just above that gap, so the transition across the least direct gap doesn't describe the edge.", "The polarisations' onsets lie close together: their spread, from where one reaches 1 per μm to where all do, is 0.07 eV.", "Up to 10 eV, the mean ε₂, smoothed, has 5 peaks, of which the lowest in energy and the most prominent are 1.8 at 3.2 eV, 2.8 at 3.7 eV, 5.4 at 5.2 eV and 6.3 at 7.0 eV.", "Sunlight (AM1.5G) offers 2.0 mA/cm² above the band gap of 2.98 eV, of which a film 500 nm thick on a mirror, with no reflection at its front, absorbs 1.8. With only the radiative loss of a perfect absorber with that gap, a film's efficiency would be 4.4%. That is as uncertain as the absorption near the edge.", "The shift exceeds the gap that it corrects, so the strength of the absorption near the edge is uncertain. Where that absorption is strong, the index is uncertain too, even at long wavelengths. In a magnet one shift for all transitions is crude, and those within an ion's own shell, which colour many such crystals, are missing.", "The remaining notes are on the crystal's structure and ground state.", "Without a U, the gap in r²SCAN of a compound with moments on an open d shell can be several times too narrow."]}, "run_times": {"this_property": ["HSE06 single point with band energies (56 atoms, 8 k-points, bands at 5 k-points, spin-polarised): 3.9 min on 32 vCPUs (AMD EPYC).", "r²SCAN single point with independent-particle optics, 2 runs (56 atoms, 60 k-points, spin-polarised): 2.6 min (1 k-point for the optics, 109 empty bands) and 74 min (191 empty bands) on 16 vCPUs (AMD EPYC).", "Together these used 22 vCPU-hours."]}}